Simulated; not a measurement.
{"title": "In(CH₃)₂* → InCH₃* + CH₃(g), at a surface As atom at the trench's edge on GaAs(001)-β2(2×4)", "sort": "desorption of a radical", "process": "epitaxy on GaAs from the vapour, or its doping, pretreatment or contamination", "equation": "In(CH₃)₂* → InCH₃* + CH₃(g)", "surface": "GaAs(001)-β2(2×4): two As dimers on top and one in a trench. It is clean but for the reacting site. The site is a threefold atom at the trench's edge and the dimer atom that it bears (Ga and As), of which the first bears CH₃ and the second In(CH₃)₂. The step takes place at the second of those two atoms. In the equation, * marks a group on the surface.", "series": [{"series": "desorption of a radical, as the reaction changes (crystal: GaAs; face: (001)-β2(2×4); cover of the other sites: none; other atom's group: CH₃; at a surface As atom at the trench's edge)", "what_changes": "the reaction", "here": "In(CH₃)₂* → InCH₃* + CH₃(g)"}], "method": {"slab": "The slab has 7 atomic layers, and was built at the bulk's r²SCAN+rVV10 lattice constants. Its lowest two layers are held, as is the underside's ending of H on three dangling bonds in four. The top's reconstruction and cover were chosen, and weren't tested against others. For this record DFT relaxed all but the 56 held atoms of the slab's 137 (Ga₄₄InAs₅₆C₃H₃₃), in a periodic cell of 15.97 by 15.97 Å at 90° (2.55 nm²) that is 27.5 Å high.", "dft": "Plane-wave PAW DFT in our DFT code, with a cutoff of 510 eV (around which the plane waves fade out), the single k-point (0.25, 0.25), Gaussian smearing of 0.02 eV and a dipole correction. Each gas is one molecule in a box, at the same cutoff. Structures were converged on r²SCAN+rVV10's own forces, to 0.03 eV/Å unless a doubt says otherwise, by our optimiser, in which a learned potential only chooses the next point. Each energy is then a single point with a search for lower electronic states, magnetic ones included. The values in HSE06-D3(BJ), rev-vdW-DF2, RPBE and ωB97M-V are such single points on r²SCAN+rVV10's structures, and not those methods' own minima or saddles. RPBE has no dispersion term, so can put a state that dispersion binds, as it does a large adsorbed molecule, far too high.", "search": "Where a state's sites or forms were searched, that was done with the potential PET-MAD (PET-MAD-S 1.6, learned from r²SCAN without spin), with D3(BJ) added. DFT relaxed the lowest few, and its lowest is given, passing over any that were seen to have split or swapped atoms. A lower form may exist.", "warnings": "The optimiser's points go through the program's interface for dynamics, which can warn of a trajectory's energy whenever the search jumps to an unrelated structure. A real change of electronic state at a given structure shows against its single point, and is then listed as a doubt."}, "known_errors": ["Too few measurements were found to check this sort of step. Against the measured barrier to methyl's desorption from GaAs(001), whose face and coverage needn't be ours, r²SCAN+rVV10 was 0.37 eV too low (19% of its size). On the same structures the error was 0.26 eV (13%) in HSE06-D3(BJ), 0.36 eV (18%) in rev-vdW-DF2, 0.74 eV (38%) in RPBE.", "On our structures, mostly of non-metals, VASP's single points repeated 133 of r²SCAN+rVV10's barriers to 0.008 eV on average (1% of their mean size), and 159 reaction energies to 0.012 eV (1%). A finer k-mesh moved such values by under 0.01 eV on average (under 1%), and by 0.17 eV at most.", "Energies are electronic ones, extrapolated to no smearing, with no zero-point, thermal or entropy terms and no spin–orbit coupling. They hold for this slab and coverage, and the slab's size wasn't varied for this case."], "doubts": ["Some of these results are doubtful; see the notes after them."], "values": [{"quantity": "desorption energy", "definition": "The energy that it takes to break the In–C bond and carry the radical to the gas, with the surface relaxed before and after. No path between the two was calculated.", "eV": {"r²SCAN+rVV10": 2.52, "HSE06-D3(BJ)": 2.71, "rev-vdW-DF2": 2.54, "RPBE": 2.2}, "agreement": "The slab's 3 methods with dispersion agree on the sign, and span 0.19 eV, or 8% of r²SCAN+rVV10's value. RPBE, without dispersion, has the same sign as r²SCAN+rVV10."}], "states": {"about": "All of these are r²SCAN+rVV10's, unless a key names another method. An atom's number is its place in the cell, and a bonded neighbour is any atom within about 1.3 times the sum of the covalent radii, which at a saddle can be a mere contact. Bader's charges are left out where their basins were doubtful, and on a slab with covalent bonds between like atoms, where their signs can mislead. Löwdin's are on another scale, and are too positive by the electrons that their orbitals miss, as their mean shows. Atoms' moments are Hirshfeld's. A slab's gap and edges are those of the whole thin slab at its k-points, surface states and underside included, so they aren't the material's own. Those points omit Γ, so they can overstate even the slab's gap, and serve only to compare states. Where a molecule has no bound empty level, its LUMO is a state of its box. The dipole is the whole cell's, and is positive where its positive end is on top.", "each": [{"state": "the surface before", "formula": "Ga₄₄InAs₅₆C₃H₃₃", "forms_relaxed_by_dft": 2, "bonded_neighbours_Å": {"In129": "C130 2.15, C134 2.15, As4 2.73, As3 2.98", "C130": "H131 1.09, H132 1.09, H133 1.09, In129 2.15"}, "loewdin_charges_e": {"In129": 0.76, "C130": -0.76, "mean of all atoms": 0.03}, "gap_eV": {"r²SCAN+rVV10": 1.54, "HSE06-D3(BJ)": 1.97}, "band_edges_from_the_vacuum_eV": {"r²SCAN+rVV10": {"highest_filled": -4.96, "lowest_empty": -3.42}, "HSE06-D3(BJ)": {"highest_filled": -5.18, "lowest_empty": -3.21}}, "dipole_e_Å": -0.3, "positions_Å": "As3 4.16 6.79 15.53; As4 8.01 6.79 15.41; In129 6.33 6.18 17.47; C130 6.13 7.88 18.76; H131 5.85 8.76 18.17; H132 5.38 7.69 19.52; H133 7.09 8.08 19.24; C134 6.16 4.04 17.52"}, {"state": "the surface after", "formula": "Ga₄₄InAs₅₆C₂H₃₀", "forms_relaxed_by_dft": 2, "bonded_neighbours_Å": {"In129": "C130 2.20, As4 2.75, As3 2.91"}, "loewdin_charges_e": {"In129": 0.44, "mean of all atoms": 0.03}, "moments_muB": {"cell": 1.0, "In129": 0.5, "C130": 0.14}, "gap_eV": {"r²SCAN+rVV10": 0.89, "HSE06-D3(BJ)": 1.18}, "band_edges_from_the_vacuum_eV": {"r²SCAN+rVV10": {"highest_filled": -4.81, "lowest_empty": -3.92}, "HSE06-D3(BJ)": {"highest_filled": -4.94, "lowest_empty": -3.76}}, "dipole_e_Å": -0.41, "positions_Å": "As3 4.15 6.79 15.52; As4 8.03 6.79 15.40; In129 6.27 6.18 17.42; C130 6.14 4.01 17.75"}, {"state": "CH₃ in the gas", "formula": "CH₃", "bonded_neighbours_Å": {"C1": "H4 1.08, H3 1.08, H2 1.08"}, "loewdin_charges_e": {"C1": -0.48, "mean of all atoms": 0.04}, "moments_muB": {"molecule": 1.0, "C1": 0.82}, "homo_lumo_gap_eV": {"r²SCAN+rVV10": 3.84, "HSE06-D3(BJ)": 4.4}}]}, "notes_on_the_results": {"doubts": ["As relaxed, the surface differs from the surface as it was built and described: it has gained 1 As–In bond."]}, "run_times": ["relaxations with the learned potential PET-MAD and D3(BJ), 2 runs (133 to 137 atoms): 76 to 117 s each on 8 vCPUs (AMD EPYC, Intel Xeon).", "r²SCAN+rVV10 relaxation in our DFT code, with the learned potential PET-MAD choosing the steps, 2 runs (137 atoms): 139 to 521 s each on 16 vCPUs (AMD EPYC).", "r²SCAN+rVV10 single point in our DFT code, with a search for lower electronic states, 4 runs (133 to 137 atoms): 252 to 2,470 s each on 16 vCPUs (AMD EPYC, Intel Xeon).", "rev-vdW-DF2 single point in our DFT code, with a search for lower electronic states, 2 runs (133 to 137 atoms): 368 to 384 s each on 16 vCPUs (AMD EPYC, AMD EPYC 9755).", "RPBE single point in our DFT code, with a search for lower electronic states, 2 runs (133 to 137 atoms): 183 to 445 s each on 16 vCPUs (AMD EPYC, Intel Xeon).", "a run of our DFT code that needed more memory, 4 runs (133 to 137 atoms): 467 to 2,014 s each on 16 vCPUs (AMD EPYC, AMD EPYC 9755).", "HSE06-D3(BJ) single point in our DFT code, with a search for lower electronic states, 2 runs (133 to 137 atoms): 1,262 to 2,160 s each on 32 vCPUs (Intel Xeon).", "ωB97M-V single point in our DFT code, with a search for lower electronic states (137 atoms): 5,789 s on 32 vCPUs (AMD EPYC 9755).", "r²SCAN+rVV10 relaxation in our DFT code, with the learned potential PET-MAD choosing the steps, 2 runs (133 atoms): 865 to 3,767 s each on 32 vCPUs (AMD EPYC 9755).", "r²SCAN+rVV10 relaxation of a molecule in our DFT code, with the learned potential PET-MAD choosing the steps (4 atoms): 38 s on 8 vCPUs (AMD EPYC).", "r²SCAN+rVV10 single point of a molecule in our DFT code, with a search for lower electronic states (4 atoms): 19 s on 8 vCPUs (AMD EPYC).", "rev-vdW-DF2 single point of a molecule in our DFT code, with a search for lower electronic states (4 atoms): 12 s on 8 vCPUs (AMD EPYC).", "RPBE single point of a molecule in our DFT code, with a search for lower electronic states (4 atoms): 8 s on 8 vCPUs (AMD EPYC).", "HSE06-D3(BJ) single point of a molecule in our DFT code, with a search for lower electronic states (4 atoms): 12 s on 8 vCPUs (AMD EPYC).", "ωB97M-V single point of a molecule in our DFT code, with a search for lower electronic states (4 atoms): 27 s on 8 vCPUs (AMD EPYC)."]}